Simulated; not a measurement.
{"formula": "Zr3Se", "space_group": "Pnma", "property": "dilute substitutional solute", "of": {"solute": "F", "on_the_site_of": "Se"}, "method": {"name": "r²SCAN supercell, relaxed in a fixed cell and corrected for its strain", "program": "dft", "known_error": "In pure non-magnetic metals, plain r²SCAN missed 22 measured heats of solution by 0.13 eV on average and up to 0.5, 32 changes of volume by 0.6 Å³ and up to 3.8, with transition metals' the worst, and 18 bindings with a vacancy by 0.07 eV and up to 0.2, and all three heats at saturation were 0.3 to 0.7 eV too high; no compound was checked."}, "notes": ["One atom of F took the place of one of Se in a supercell of 64 atoms that repeats every 11.4 Å, and the atoms were relaxed in the fixed cell."], "values": {"replaces": "Se", "heat_of_solution_from_its_element_eV": -3.27, "chemical_potential_of_the_replaced_atom_for_that_heat_from_its_element_eV": -3.17, "heat_of_solution_at_saturation_eV": 1.79, "change_of_volume_Å3_per_solute_atom": -0.9}, "structure": {"cell": {"a": 6.708, "b": 8.734, "c": 5.679}, "sites": [["Zr", "4c", 0.0233, 0.25, 0.1267], ["Zr", "8d", 0.1995, 0.0402, 0.6282], ["Se", "4c", 0.3956, 0.25, 0.9047]], "relaxed_in": "r²SCAN", "starting_structure": "a calculated one from the Alexandria database"}, "ground_state": {"method": "r²SCAN", "program": "dft", "energy_above_hull_meV_per_atom": 9, "magnetic_order": "none"}, "notes_on_the_results": {"notes": ["Its heat of solution on Se is −3.27 eV, counted from F₂ molecules, so dissolving it gives off heat. That is for the growth of the host that favours the solute most, with a chemical potential, counted from the element at 0 K, of −3.17 eV for Se, in equilibrium with elemental Zr and solid Zr₂Se from the Materials Project. At saturation the heat on Se is 1.79 eV, with chemical potentials, counted from the elements at 0 K, of −5.06 eV for F and −3.17 eV for Se, in equilibrium with elemental Zr, solid Zr₂Se from the Materials Project and solid ZrF₄ from the Materials Project. The higher the heat at saturation, the less dissolves there. The other elements' sites weren't calculated, and may be cheaper.", "Relaxing moves the nearest atoms: 9 Zr by between 0.16 Å inwards and 0.26 Å outwards. The F ends 1.23 Å off the site, and as nearest neighbours has 3 Zr at 2.17 to 2.32 Å. By the cell's stress and the host's bulk modulus, each atom of F would shrink the crystal by 0.9 Å³, or 4% of a mean atom's volume. This state has no moments, and no run started with one on the solute.", "No site between the atoms was calculated. The cell was relaxed again after the F had been pushed 0.3 Å off its place, so that no symmetry could hold it. That gained no more than 0.02 eV. A lower form may still have been missed. Zero-point motion and the entropy of vibrations are left out."]}, "run_times": {"this_property": ["Choice of a supercell: 3 s on 16 vCPUs (AMD EPYC).", "r²SCAN single point, 5 runs: from 48 s (16 atoms, 500 k-points) to 5.2 min (64 atoms, 5×5×5 k-mesh) on 16 vCPUs (Intel Xeon), summing to 12 min.", "r²SCAN relaxation in a fixed cell, 3 runs (64 atoms, 16 k-points): from 2.0 min (5 steps) to 3.2 min (7 steps) on 16 vCPUs (Intel Xeon), summing to 7.3 min.", "Together these used 5.2 vCPU-hours.", "Its runs, timed or not, include those on the perfect crystal, but not any shared ones behind its elements' energies and its competing phases."]}}